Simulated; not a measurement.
{"formula": "GeO", "space_group": "Imm2", "property": "piezoelectric response", "method": {"name": "r²SCAN+rVV10, from the Berry phases and stresses of strained cells, the Born charges and the vibrations at Γ, at 0 K, with the response to a field in r²SCAN", "program": "dft", "known_error": "In our tests of r²SCAN on three crystals like wurtzite, d₃₃ was 2 to 20% from the measured one, and a soft crystal's coefficients, or those whose electrons' and atoms' parts largely cancel, can be much further off."}, "notes": ["The coefficients are the independent ones of one domain, in Voigt's notation, with x along a and y in the plane of a and b. e is for a held strain, and d for a free crystal. Both change sign in the inverted crystal.", "The remaining notes are on the crystal's structure and ground state.", "The gap in r²SCAN+rVV10 is typically 20 to 30% too narrow, by our tests."], "caution": "The crystal's structure or ground state is in some doubt; see the notes after the results.", "values": {"largest_longitudinal_e_C_per_m2": null, "largest_longitudinal_d_pC_per_N": null, "largest_shear_d_pC_per_N": null, "size_of_hydrostatic_d_pC_per_N": null, "largest_longitudinal_g_mV_m_per_N": null, "largest_thickness_coupling_k2_percent": null, "largest_shear_thickness_coupling_k2_percent": null, "largest_clamped_film_e31f_C_per_m2": null, "largest_harvesting_figure_GPa": null, "e_C_per_m2": null, "d_pC_per_N": null}, "structure": {"cell": {"a": 2.956, "b": 12.973, "c": 4.137}, "sites": [["Ge", "4d", 0, 0.1606, 0], ["O", "4d", 0, 0.2887, 0.244]], "relaxed_in": "r²SCAN+rVV10", "starting_structure": "a calculated one from the Alexandria database"}, "ground_state": {"method": "r²SCAN+rVV10", "program": "dft", "energy_above_hull_meV_per_atom": 265, "magnetic_order": "none"}, "notes_on_the_results": {"notes": ["No reliable coefficients were found. With the atoms free, the lowest eigenvalue of the elastic constants, which counts a shear's constant twice, is −8.3 GPa, so in this method the structure is mechanically unstable. The lowest eigenvalue belongs to the strain ε₄, with x along a and y in the plane of a and b. What the strained cells gave in r²SCAN+rVV10 follows. Those numbers are for a cell that is held in this shape, and don't count as results. Elastic constants, with the atoms free and no field: C₁₁ = 128, C₁₂ = −1.1, C₁₃ = 17.0, C₂₂ = 14.7, C₂₃ = 0.1, C₃₃ = 20.3, C₄₄ = −4.2, C₅₅ = 32.0 and C₆₆ = −3.7 GPa. Piezoelectric stress coefficients, with x along a and y in the plane of a and b: e₁₅ = 0.36, e₂₄ = −0.05, e₃₁ = 0.22, e₃₂ = −0.07 and e₃₃ = −0.31 C/m².", "The remaining notes are on the crystal's structure and ground state.", "Another structure of this formula, one built by analogy with a form of PbO, in space group Pca2_1, lies 95 meV per atom below the crystal."]}, "run_times": {"this_property": ["r²SCAN+rVV10 finite-difference Γ-point phonons with their ground state (4 atoms, 240 k-points): 1.8 min on 16 vCPUs (Intel Xeon).", "r²SCAN DFPT permittivity and Born charges with their ground state (4 atoms, 240 k-points, 480-point k-mesh for the field's response in a reduced basis, 672-point k-mesh for the sum of the electric susceptibility): 3.3 min on 4 vCPUs (Intel Xeon).", "r²SCAN+rVV10 single point with Berry-phase polarisation, 7 runs (4 atoms, 9×9×9 k-mesh): 48 to 73 s each on 4 vCPUs (Intel Xeon), summing to 7.7 min.", "Together these used 73 vCPU-minutes."]}}